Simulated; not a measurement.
{"formula": "NaRu2P2", "space_group": "I4/mmm", "property": "plasma frequency and Fermi velocity", "method": {"name": "r²SCAN", "program": "The DFT code and BoltzTraP2 26.3.1", "known_error": "In our tests on 28 metals, its plasma frequencies missed the measured ones by 13% in the median and were mostly too high, most of all in the magnets Fe and FeSn, at 1.7 and 2.6 times the measured."}, "notes": ["BoltzTraP2 interpolated the bands from 264 irreducible k-points. The sums over the Fermi surface are at 300 K, without spin–orbit coupling. The plasma frequency is Drude's, unscreened. All electrons are taken to have one mean free path λ, which isn't calculated. Correlations that make electrons heavier are left out."], "values": {"plasma_frequency_eV": 4.04, "rms_fermi_velocity_1e5_m_per_s": 4.46, "resistivity_times_mean_free_path_1e-16_ohm_m2": 14.6, "lowest_plasma_frequency_eV": 3.86, "highest_plasma_frequency_eV": 4.13, "resistivity_times_mean_free_path_along_best_axis_1e-16_ohm_m2": 14.2, "resistivity_times_mean_free_path_along_worst_axis_1e-16_ohm_m2": 15.4}, "structure": {"cell": {"a": 4.033, "c": 9.509}, "sites": [["Na", "2a", 0, 0, 0], ["Ru", "4d", 0, 0.5, 0.25], ["P", "4e", 0, 0, 0.3691]], "relaxed_in": "r²SCAN", "starting_structure": "a calculated one, made by putting other elements into a structure from the Materials Project or the Crystallography Open Database and relaxing it with the learned potential PET-OMat"}, "ground_state": {"method": "r²SCAN", "program": "dft", "energy_above_hull_meV_per_atom": 0, "magnetic_order": "none"}, "notes_on_the_results": {"notes": ["The plasma frequency is 4.13 eV in the ab plane and 3.86 along c, with a root mean square of 4.04. On their own k-mesh, these sums have 0.48 states per eV and atom at the Fermi level.", "The resistivity times λ is 14.2 × 10⁻¹⁶ Ω m² in the ab plane and 15.4 along c, with a harmonic mean of 14.6."]}, "run_times": {"this_property": ["r²SCAN single point with band energies, 3 runs (5 atoms, 576 k-points): from 11 s (bands at 100 k-points) to 15 s (bands at 264 k-points) on 4 vCPUs (Intel Xeon), summing to 39 s.", "BoltzTraP2, band interpolation and Boltzmann transport, 2 runs (5 atoms, 4 bands): 7 s (100 irreducible k-points) and 7 s (264 irreducible k-points) on 4 vCPUs (AMD EPYC).", "Together these used 3.5 vCPU-minutes."]}}